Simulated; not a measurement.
{"formula": "SrAg2MnV2O8", "space_group": "C2/c", "property": "surface energy and band edges", "of": {"face": "(1 0 -2)", "termination": "O, with O at 0.44 Å, O at 0.61 Å and V at 1.14 Å beneath it as cut"}, "method": {"name": "r²SCAN+U (U = 1.7 eV on Mn and 1 eV on V) on a slab, with HSE06 for the band edges that are marked so", "program": "dft", "known_error": "Magnets with a gap are untested, and on ten faces of other crystals ionisation energies were on average 0.8 eV too low in r²SCAN and 0.4 eV off in HSE06, and up to 1.7 and 1.1 too low. No slab in those tests had a U."}, "notes": ["The slab was started in the crystal's magnetic order, and no other was tried at the face.", "The moments are sizes, for each element's outermost atoms, however deep those lie. Each is within a sphere whose radius is about 0.4 of its atom's shortest bond, so a change in that bond at the face changes the value by that alone.", "The cut isn't flat, but goes round some atoms.", "With a U, the d or f electrons at a face may have several states, and no other was sought.", "The slab is bare and stoichiometric. A learned potential (PET-OMat) chose its cut and starting positions, from which r²SCAN+U relaxed it, with its middle held. A reconstruction may have been missed.", "The remaining notes are on the crystal's structure and ground state.", "In our tests on oxides, the gap in r²SCAN with a U missed measured ones by 0.5 eV on average, and was about as often too wide as too narrow.", "r²SCAN+U can choose the wrong magnetic order, or give one to a crystal that really has none."], "caution": "Some of these results are doubtful; see the notes after them.", "structure": {"cell": {"a": 9.764, "b": 5.605, "c": 13.789, "beta": 90.55}, "sites": [["Ag", "8f", 0.1623, 0.4484, 0.0959], ["Sr", "4e", 0, 0.9169, 0.25], ["Mn", "4a", 0, 0, 0], ["V", "8f", 0.1735, 0.4607, 0.3696], ["O", "8f", 0.0724, 0.2088, 0.3812], ["O", "8f", 0.112, 0.308, 0.9401], ["O", "8f", 0.1589, 0.097, 0.5977], ["O", "8f", 0.1677, 0.4408, 0.7536]], "relaxed_in": "r²SCAN+U (U = 1.7 eV on Mn and 1 eV on V)", "starting_structure": "a measured one from the Crystallography Open Database", "slab": {"atoms": 168, "thickness_A": 17.0, "surface_cell": {"a": 5.61, "b": 23.8, "gamma": 90.0}}}, "values": {"surface_energy_J_per_m2": 0.61, "ionisation_energy_eV": 5.87, "electron_affinity_eV": 3.88, "ionisation_energy_hse06_eV": 6.43, "electron_affinity_hse06_eV": 3.51, "gap_at_face_eV": 1.99, "tensile_surface_stress_averaged_over_directions_N_per_m": 0.5, "outer_atoms_move_out_from_slab_middle_A": {"O": -0.4}, "moment_within_spheres_of_topmost_atoms_μB": {"Mn": 3.97}, "their_moment_within_spheres_in_the_crystal_μB": {"Mn": 4.16}}, "ground_state": {"method": "r²SCAN+U", "program": "dft", "energy_above_hull_meV_per_atom": 23, "magnetic_order": "ferromagnetic", "kind_of_order_is_decided_in_this_method": false}, "notes_on_the_results": {"notes": ["The cut breaks 6.0 Ag–O (2.26 to 2.34 Å), 6.0 Mn–O (2.14 to 2.21 Å) and 3.0 Sr–O (2.62 Å) bonds per nm², besides 6.0 Ag–O (2.68 to 3.04 Å) contacts, for the two new faces together.", "Another cut of this face, which the learned potential puts about as low or lower, wasn't calculated to the end or failed a check.", "The remaining notes are on the crystal's structure and ground state.", "The magnetic order is undecided, since the lowest states are too close to rank with confidence."]}, "run_times": {"this_property": ["The learned potential PET-OMat, first guess at the structure, which DFT may not use (28 atoms): 8 s on 4 vCPUs (Intel Xeon).", "The learned potential PET-OMat, screening and relaxations of candidate slabs, 4 runs: from 2.7 min (at most 96 atoms, 1 face) to 11 min (at most 96 atoms, 11 faces) on 16 vCPUs (AMD EPYC), summing to 25 min.", "r²SCAN+U relaxation in a fixed cell, 9 runs (spin-polarised, cell with vacuum): from 65 s (56 atoms, 6 k-points, 8 steps) to 8.8 min (140 atoms, 6 k-points, 10 steps) on 16 vCPUs (AMD EPYC), summing to 27 min.", "r²SCAN+U single point, 16 runs (spin-polarised): from 11 s (28 atoms, 40 k-points) to 3.4 min (140 atoms, 8 k-points, cell with vacuum) on 16 vCPUs (AMD EPYC), summing to 23 min.", "r²SCAN+U single point with band energies, 5 runs (spin-polarised): from 11 s (28 atoms, 30 k-points, bands at 1 k-point) to 9.1 min (140 atoms, 8 k-points, bands at 22 k-points, cell with vacuum) on 16 vCPUs (AMD EPYC), summing to 32 min.", "HSE06 single point with band energies (28 atoms, 30 k-points, bands at 3 k-points, spin-polarised): 66 s on 16 vCPUs (AMD EPYC).", "HSE06 single point, 4 runs (spin-polarised, cell with vacuum): from 4.1 min (56 atoms, 6 k-points) to 14 min (112 atoms, 3 k-points) on 16 vCPUs (AMD EPYC), summing to 29 min.", "Together these used 37 vCPU-hours.", "These runs were for 5 cuts of its faces together."]}}